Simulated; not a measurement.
{"formula": "Ce8VS17", "space_group": "C2/m", "property": "a calculation that gave no result", "of": {"calculation": "a fit to the energies of spin orders", "settings": {"transition": "Curie"}}, "method": {"name": "a fit to the energies of spin orders, for the crystal as relaxed in r²SCAN", "program": "The DFT code for the ground state"}, "notes": ["The remaining notes are on the crystal's structure and ground state.", "r²SCAN leaves the 4f electron of trivalent Ce at the Fermi level, which can make an insulator a metal. A partly filled 4f shell has several states in r²SCAN, and a calculation can end in one that is up to 0.1 eV per atom above the lowest.", "Beside the open 4f shell of trivalent Ce, Eu or Yb, the gap in r²SCAN usually opens at the 4f levels, and was 4 to 8 times too narrow in our tests on five oxides.", "r²SCAN can choose the wrong magnetic order, or give one to a crystal that really has none."], "caution": "The crystal's structure or ground state is in some doubt; see the notes after the results.", "structure": {"cell": {"a": 13.395, "b": 8.511, "c": 10.506, "beta": 100.68}, "sites": [["Ce", "4i", 0.2062, 0, 0.4561], ["Ce", "4i", 0.3158, 0, 0.9772], ["Ce", "8j", 0.0573, 0.2444, 0.7058], ["V", "2a", 0, 0, 0], ["S", "2c", 0, 0, 0.5], ["S", "4i", 0.0602, 0, 0.2239], ["S", "4i", 0.2077, 0, 0.7218], ["S", "4i", 0.3029, 0, 0.2427], ["S", "4i", 0.4784, 0, 0.8326], ["S", "8j", 0.1272, 0.3032, 0.4676], ["S", "8j", 0.1306, 0.1902, 0.973]], "relaxed_in": "r²SCAN", "starting_structure": "a guess, made by putting other elements into another crystal's structure, and relaxing or resizing it with learned potentials"}, "ground_state": {"method": "r²SCAN", "program": "dft", "energy_above_hull_meV_per_atom": 20, "magnetic_order": "ferromagnetic", "kind_of_order_is_decided_in_this_method": false}, "notes_on_the_results": {"notes": ["The calculation in r²SCAN gave no ordering temperature. The couplings were to be fitted to the energies of collinear orders. 14 runs were made, in cells of up to 52 atoms, of which 9 are left out, for moments that changed their sizes or directions. The k-meshes have 18 to 36 points. That leaves too few to fix the couplings, so there are no values. Spins that turn over or change size with their order don't follow a Heisenberg model.", "The remaining notes are on the crystal's structure and ground state.", "The magnetic order is undecided, since the lowest states are too close to rank with confidence."]}, "run_times": {"this_calculation": ["r²SCAN single point, 14 runs (spin-polarised): from 24 s (26 atoms, 36 k-points) to 3.5 min (52 atoms, 24 k-points) on 16 vCPUs (Intel Xeon), summing to 19 min."]}}